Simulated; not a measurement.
{"formula": "Pt3IrO8", "space_group": "P6_3mc", "property": "Mössbauer parameters", "of": {"nucleus": "193Ir"}, "method": {"name": "r²SCAN", "program": "dft", "known_error": "These runs use the DFT code's usual PAW data, as the ground state did."}, "notes": ["The hyperfine field rests on the calculated magnetic order, leaves out its orbital and dipolar parts, which can be as large, and isn't given as a value. It has hardly been tested at this nucleus, and may be several times off.", "Spin–orbit coupling is left out, which can move the gradients at and beside Pt and Ir. In our tests it moved some heavy elements' by next to nothing, and Bi's in Bi₂Se₃ by over half.", "The gradients are those of the magnetic state, whose order, uneven filling of the orbitals or slight distortion can give a site a gradient or an asymmetry that the structure's symmetry forbids.", "The gradient at Ir depends on how its open d shell is filled, which spin–orbit coupling, left out here, can change. In our tests on four salts of Fe with nearly degenerate d orbitals, the splittings were mostly 1.6 to 3 times too large.", "The remaining notes are on the crystal's structure and ground state.", "The magnetic orders were compared without spin–orbit coupling, which is strong on Ir, and can change which is lowest.", "r²SCAN can choose the wrong magnetic order, or give one to a crystal that really has none."], "caution": "The crystal's structure or ground state is in some doubt; see the notes after the results.", "structure": {"cell": {"a": 6.108, "c": 8.89}, "sites": [["Pt", "6c", 0.1674, 0.8326, 0], ["Ir", "2b", "1/3", "2/3", 0.2846], ["O", "2a", 0, 0, 0.1088], ["O", "2b", "1/3", "2/3", 0.8908], ["O", "6c", 0.163, 0.837, 0.3846], ["O", "6c", 0.477, 0.523, 0.1317]], "relaxed_in": "r²SCAN", "starting_structure": "a calculated one from the Alexandria database"}, "values": {"sites": {"Ir": {"isomer_shift_mm_per_s": -1.24, "quadrupole_splitting_mm_per_s": 4.03, "Vzz_1e21_V_per_m2": 26.1, "asymmetry": 0, "Vzz_axis": "along c", "contact_hyperfine_field_T": null}}}, "ground_state": {"method": "r²SCAN", "program": "dft", "energy_above_hull_meV_per_atom": 120, "magnetic_order": "antiferromagnetic"}, "notes_on_the_results": {"notes": ["The parameters are for atoms at rest. Velocities are for the γ ray of 73 keV. The splitting has the sign of eQVzz, for the ground level's tabulated quadrupole moment Q of +751 mb (Stone, IAEA, INDC(NDS)-0833, 2021).", "At Ir the calculation gives a contact hyperfine field of size 20.3 T.", "By Löwdin's projections in the DFT code, Ir's d orbitals hold 7.03 electrons, and dxy + dx²−y² − (dxz + dyz)/2 − dz² is +0.30, with z along the axis of Vzz. These counts move charge from anions to cations, so they compare only between sites with like neighbours, and to about 0.03 electron. A positive imbalance makes Vzz more positive, but uneven p orbitals, which aren't counted, often outweigh it.", "The isomer shift is against Ir metal, from the density at the nucleus by a straight line that is fitted to the measured shifts of 7 sites. So few sites make the known error itself unsure, and five of them are complex ions, which we calculated in salts of our own choice.", "The remaining notes are on the crystal's structure and ground state.", "Without a U, the gap in r²SCAN of a compound with moments on an open d shell can be several times too narrow.", "We don't give the band gap with spin–orbit coupling, which is in doubt."]}, "run_times": {"this_property": ["r²SCAN single point with electric field gradients (24 atoms, 180 k-points, spin-polarised): 5.9 min on 4 vCPUs (Intel Xeon).", "r²SCAN single point (24 atoms, 180 k-points, spin-polarised): 50 s on 16 vCPUs (AMD EPYC).", "Together these used 37 vCPU-minutes."]}}